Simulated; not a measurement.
{"formula": "Yb2O2(CN2)", "space_group": "P-3m1", "property": "effective masses", "method": {"name": "r²SCAN without spin–orbit coupling or phonons, as the bare bands' conductivity masses, averaged over each edge's carriers at 300 K", "program": "The DFT code and BoltzTraP2 26.3.1", "known_error": "We have no test on magnets or on bands as narrow as its electrons', whose masses depend strongly on the functional, and whose real carriers often hop as small polarons."}, "notes": ["A carrier's mass is the harmonic mean over directions.", "The distance to the next band is the least at one k-point, among the states within 0.1 eV of the edge.", "A density-of-states mass is that of one band with both spins which would hold as many carriers.", "Spin–orbit coupling on its heavy atoms can change the masses markedly.", "The moments are held in their order, which a real crystal may have lost at 300 K. Another order, even of nearly the same energy, can halve or double a heavy mass.", "The remaining notes are on the crystal's structure and ground state.", "r²SCAN binds trivalent Yb too weakly, by about 0.6 eV for each Yb atom beyond its usual error, and divalent YbCl₂ by 0.4, in our tests against measurement. It also puts Yb's filled 4f levels too high, which narrows the gap of a compound of divalent Yb or closes it.", "The ground state's two gaps alone don't show whether spin–orbit coupling has inverted the bands.", "Beside the open 4f shell of trivalent Ce, Eu or Yb, the gap in r²SCAN usually opens at the 4f levels, and was 4 to 8 times too narrow in our tests on five oxides.", "r²SCAN can choose the wrong magnetic order, or give one to a crystal that really has none."], "caution": "Some of these results are doubtful; see the notes after them.", "values": {"electron_mass_mₑ": 37, "electron_masses_by_direction_mₑ": {"in the ab plane": 33, "along c": 48}, "electron_density_of_states_mass_mₑ": 15, "effective_density_of_conduction_states_at_300_K_per_cm3": 1.5e+21, "conduction_bottom_at": "A", "distance_to_the_next_conduction_band_of_its_spin_eV": 0.0, "distance_to_the_conduction_bottom_of_the_other_spin_eV": 3.56, "hole_mass_mₑ": 2.7, "hole_masses_by_direction_mₑ": {"in the ab plane": 2.0, "along c": 7.1}, "hole_density_of_states_mass_mₑ": 3.8, "effective_density_of_valence_states_at_300_K_per_cm3": 1.9e+20, "valence_top_at": "A", "distance_to_the_next_valence_band_of_its_spin_eV": 0.0, "distance_to_the_valence_top_of_the_other_spin_eV": 0.25}, "structure": {"cell": {"a": 3.638, "c": 8.073}, "sites": [["Yb", "2d", "1/3", "2/3", 0.3226], ["C", "1a", 0, 0, 0], ["O", "2d", "1/3", "2/3", 0.6025], ["N", "2c", 0, 0, 0.1519]], "relaxed_in": "r²SCAN", "starting_structure": "a calculated one from the Materials Project"}, "ground_state": {"method": "r²SCAN", "program": "dft", "energy_above_hull_meV_per_atom": 0, "magnetic_order": "ferromagnetic", "kind_of_order_is_decided_in_this_method": false}, "notes_on_the_results": {"notes": ["Two bands of one spin meet at the valence top.", "HSE06 puts the conduction bottom at M, so the electrons' masses may differ from these.", "The gap of these bands, 0.40 eV, is well under HSE06's, 4.01, so their edges may be other states than the real ones, or have other shapes.", "The remaining notes are on the crystal's structure and ground state.", "The magnetic order is undecided, since the lowest states are too close to rank with confidence.", "The gap depends on the order: in r²SCAN and on the same k-points, another state, with opposed spins and no net moment, has a gap that is 0.11 eV wider."]}, "run_times": {"this_property": ["r²SCAN single point with band energies, 2 runs (7 atoms, 576 k-points, spin-polarised): 19 s (bands at 1 k-point) and 29 s (bands at 68 k-points) on 4 vCPUs (AMD EPYC).", "r²SCAN single point with band energies, 4 runs (7 atoms, 576 k-points, spin-polarised): from 13 s (bands at 194 k-points) to 20 s (bands at 320 k-points) on 16 vCPUs (AMD EPYC), summing to 64 s.", "BoltzTraP2, band interpolation and Boltzmann transport (7 atoms, 7 bands, 415 irreducible k-points): 11 s on 4 vCPUs (Intel Xeon).", "Together these used 21 vCPU-minutes."]}}